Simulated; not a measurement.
{"formula": "Na3Al(HPO4)(PO4)(OH)", "space_group": "C2/m", "property": "large polarons", "method": {"name": "r²SCAN, by Fröhlich's model and Feynman's solution of it, from the band masses, the Born charges and the vibrations at Γ", "program": "dft", "known_error": "In our tests on six simple semiconductors and halides, the electrons' coupling lay within 20% of the value that follows from measurements in five (listed by Devreese, arXiv:cond-mat/0004497) and was half of it in CuCl (whose measured phonon we took from memory), and holes, edges of d or f bands and compounds of Pb, Bi or Po weren't tested."}, "notes": ["Masses are in electron masses, at the polar phonons' energy from each band edge, and α is the Fröhlich coupling. The model leaves out short-range forces, which can trap a carrier whatever its α.", "Here k is in the reciprocal vectors of the cell that is given.", "The remaining notes are on the crystal's structure and ground state.", "The gap in r²SCAN is typically 20 to 30% too narrow, by our tests."], "caution": "Some of these results are doubtful; see the notes after them.", "structure": {"cell": {"a": 15.23, "b": 7.046, "c": 7.018, "beta": 96.65}, "sites": [["Na", "4e", 0.25, 0.25, 0], ["Na", "4h", 0, 0.2349, 0.5], ["Na", "4i", 0.3874, 0, 0.7866], ["Al", "4f", 0.25, 0.25, 0.5], ["H", "4i", 0.0612, 0, 0.8971], ["H", "4i", 0.1916, 0, 0.6789], ["P", "4i", 0.1201, 0, 0.207], ["P", "4i", 0.3782, 0, 0.2752], ["O", "4i", 0.0264, 0, 0.2604], ["O", "4i", 0.1197, 0, 0.9791], ["O", "4i", 0.2414, 0, 0.6059], ["O", "4i", 0.3338, 0, 0.0697], ["O", "4i", 0.4781, 0, 0.2876], ["O", "8j", 0.1511, 0.321, 0.6163], ["O", "8j", 0.1715, 0.1799, 0.2733]], "relaxed_in": "r²SCAN", "starting_structure": "a calculated one from the Materials Project"}, "values": {"electron_frohlich_coupling": 3.81, "electron_polaron_binding_meV": 209, "electron_polaron_mass_m_e": 1.3, "hole_frohlich_coupling": null, "hole_polaron_binding_meV": null, "hole_polaron_mass_m_e": null, "mean_longitudinal_polar_phonon_meV": 52}, "ground_state": {"method": "r²SCAN", "program": "dft", "energy_above_hull_meV_per_atom": 0, "magnetic_order": "none"}, "notes_on_the_results": {"notes": ["ε∞ is 2.33 and ε₀ is 7.22, and 1/ε∞ − 1/ε₀, as a mean over directions, is 0.287. The longitudinal polar modes that screen most lie between 14 and 146 meV. One mean stands for them only roughly.", "Electrons, at Γ: the conductivity mass is 0.53, and α uses ⟨√m⟩² = 0.53. Summed over the polar modes, α is 3.81, and with a mean phonon of 52 meV the length √(ħ/2mω) is 11.8 Å. The polaron is bound by 209 meV, and its mass is 1.3.", "Holes, at Γ: the conductivity mass is 20, and α uses ⟨√m⟩² = 28. Summed over the polar modes, α is 29.00, and with a mean phonon of 50 meV the length √(ħ/2mω) is 1.6 Å. The polaron is bound by 4620 meV, and its mass is 1800000. With the band's anisotropy, the coupling is taken to add to the polaron's mass as α = 46.14 would in a round band. By direction and band, the masses run from about 6.6 to 530 or more, so one mass stands for them only roughly. The polaron's binding and mass are unsure, since so strongly coupled a carrier may well trap itself and hop, which a large polaron's model doesn't describe. None of these numbers for the holes counts as a value, since in r²SCAN another valley at a point near k = (0, 0.26, 0), or a flat stretch of the band, lies within 0.05 eV of their edge, and the model leaves that out."]}, "run_times": {"this_property": ["r²SCAN DFPT Γ-point phonons, permittivity and Born charges with their ground state (34 atoms, 36 k-points, further k-points of its own for the field's response): 1.8 min on 16 vCPUs (Intel Xeon).", "r²SCAN single point with band energies, 3 runs (34 atoms, 36 k-points): from 11 s (bands at 15 k-points) to 30 s (bands at 105 k-points) on 16 vCPUs (Intel Xeon), summing to 54 s.", "Together these used 43 vCPU-minutes."]}}